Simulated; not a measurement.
{"formula": "Sr3Ca12La", "space_group": "P4/mmm", "property": "magnetic ground state among collinear orders", "method": {"name": "r²SCAN", "program": "dft", "known_error": "On metals with no moment on V to Ni or in an f shell in our tests, it told rightly whether a magnet has a net moment or is an antiferromagnet in 4 of 7, gave moments to 7 of 18 that have no magnetic order, and made weak magnets' moments several times too large. Its competing phases and elements may have used any of our builds. Put on one zero, their energies agreed within 0.13 meV per atom in nine of ten, but about one magnetic run in fifty ended in another state."}, "notes": ["The moments are spins alone, and a site's is that within a sphere whose radius is about 0.4 of its atom's shortest bond.", "A label such as Sr2 counts that element's sites, in the structure's order.", "r²SCAN can give a metal moments that are too large, or that the real one lacks, and can choose the wrong order."], "caution": "Some of these results are doubtful; see the notes after them.", "structure": {"cell": {"a": 5.696, "c": 22.451}, "sites": [["Sr", "1a", 0, 0, 0], ["Sr", "2g", 0, 0, 0.2561], ["Ca", "1c", 0.5, 0.5, 0], ["Ca", "1d", 0.5, 0.5, 0.5], ["Ca", "2h", 0.5, 0.5, 0.2541], ["Ca", "4i", 0, 0.5, 0.1278], ["Ca", "4i", 0, 0.5, 0.3823], ["La", "1b", 0, 0, 0.5]], "relaxed_in": "r²SCAN", "starting_structure": "a calculated one from the Alexandria database"}, "values": {"magnetic_order": "antiferromagnetic", "kind_of_order_is_decided_in_this_method": true, "net_moment_μB_per_formula_unit": 0.0, "site_moments_μB": {"Sr2": [0.04, -0.04], "La": [0.92, -0.92]}}, "ground_state": {"method": "r²SCAN", "program": "dft", "energy_above_hull_meV_per_atom": 26}, "notes_on_the_results": {"notes": ["By their coarse meshes of k-points, the list's energies can be several meV off.", "Spins are opposed in all of the La–La pairs at 5.70 Å and in none at 8.06 Å. The spins form alternating (110) layers, 4.0 Å apart.", "This is the lowest state found from seven collinear starts. The list's distances and energies, per La, are from rougher runs with fewer k-points, on the structure relaxed from parallel spins. With the two compared states relaxed and with the full k-points, this state lies 137 meV per La below parallel spins. The list leaves out further states, from +18.6 up."]}}